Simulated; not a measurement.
{"formula": "MnZrSnSe3", "space_group": "Cmcm", "property": "relaxed structure and formation energy", "method": {"name": "r²SCAN+rVV10", "program": "dft", "known_error": "On layered crystals in our tests, it missed measured formation enthalpies by 0.08 eV per atom and volumes by 1.9% on average. Its competing phases and elements may have used any of our builds. Put on one zero, their energies agreed within 0.13 meV per atom in nine of ten, but about one magnetic run in fifty ended in another state."}, "notes": ["DFT took every step of the relaxation. No distortion of lower symmetry was looked for, except any that an order of spins or orbitals brings, so the crystal may be unstable against one.", "The values with spin–orbit coupling rest on a further run, with no atom moved and the spins started along c. All the others leave it out.", "The hull is built from a list of measured and predicted phases of these elements, in the same method. Most of those were relaxed by a learned potential and then loosely by DFT, which in a few left the potential's cell as it was.", "In our tests the cohesive energies of 22 transition metals missed by 0.4 eV per atom on average, and a compound carries its elements' errors in proportion.", "The states at the Fermi level are averaged over about 0.1 eV.", "A label such as Se1 counts that element's sites, in the structure's order.", "Our list of phases has no other structure of this formula, so none was compared.", "Without a U, r²SCAN+rVV10 can turn an insulating sulfide or selenide with moments into a metal, as r²SCAN did GaV₄S₈ in our tests, though most such metals had no gap in HSE06 either.", "r²SCAN+rVV10 can give a metal moments that are too large, or that the real one lacks, and can choose the wrong order."], "structure": {"cell": {"a": 3.808, "b": 13.883, "c": 10.244}, "sites": [["Mn", "4c", 0, 0.4528, 0.25], ["Zr", "4a", 0, 0, 0], ["Sn", "4c", 0, 0.7902, 0.25], ["Se", "4c", 0, 0.0707, 0.25], ["Se", "8f", 0, 0.3613, 0.0376]], "relaxed_in": "r²SCAN+rVV10", "before_relaxation": {"source": "a calculated one from the Alexandria database", "space_group": "Cmcm", "cell": {"a": 3.76, "b": 14.583, "c": 10.269}, "sites": [["Mn", "4c", 0, 0.4519, 0.25], ["Zr", "4a", 0, 0, 0], ["Sn", "4c", 0, 0.7994, 0.25], ["Se", "4c", 0, 0.0656, 0.25], ["Se", "8f", 0, 0.3653, 0.0369]]}}, "values": {"formation_energy_eV_per_atom": -0.905, "energy_above_hull_meV_per_atom": 190, "cohesive_energy_eV_per_atom": 4.41, "band_gap_eV": 0.0, "states_at_fermi_level_per_eV_per_atom": 0.22, "unenhanced_sommerfeld_coefficient_mJ_per_K2_per_mol_of_atoms": 0.52, "density_g_per_cm3": 6.15, "volume_Å3_per_atom": 22.57, "magnetic_order": "antiferromagnetic", "kind_of_order_is_decided_in_this_method": true, "net_moment_μB_per_formula_unit": 0.0, "formation_energy_with_spin_orbit_eV_per_atom": -0.902, "band_gap_with_spin_orbit_eV": 0.0, "states_at_fermi_level_with_spin_orbit_per_eV_per_atom": 0.22, "dimensions_of_bonding": 2, "is_polar": false, "nearest_neighbours_Å": {"Mn–Se": 2.51, "Zr–Se": 2.74, "Mn–Sn": 2.95}, "neighbours": {"Mn": "4 Se (2 at 2.51 and 2 at 2.52 Å), 2 Sn at 2.95 Å and 4 Zr at 3.26 Å [MnSe₄ tetrahedron, angles 99 to 119°]", "Zr": "6 Se at 2.74 Å and 4 Mn at 3.26 Å [ZrSe₆ octahedron, angles 83 to 97°]", "Sn": "2 Mn at 2.95 Å and 4 Se at 3.06 Å [SnSe₄, all to one side, with angles of 77, 91 and 142°; 4 more Se at 3.59 to 3.62 Å]", "Se1": "2 Mn at 2.51 Å and 2 Zr at 2.74 Å", "Se2": "1 Mn at 2.52 Å, 2 Zr at 2.74 Å and 2 Sn at 3.06 Å"}, "shortest_distances_of_other_pairs_Å": {"Mn–Mn": 3.81, "Zr–Zr": 3.81, "Sn–Sn": 3.81, "Zr–Sn": 3.88}, "lowest_mixture_of_other_formulas": [{"formula": "ZrSe2", "space_group": "P-3m1", "share_of_atoms": 0.5, "formation_energy_eV_per_atom": -1.57, "structure_is_from": "the Materials Project"}, {"formula": "MnSe", "space_group": "P6_3/mmc", "share_of_atoms": 0.333, "formation_energy_eV_per_atom": -0.93, "structure_is_from": "the Materials Project"}, {"formula": "Sn", "share_of_atoms": 0.167}], "energy_above_that_mixture_meV_per_atom": 190, "lower_form_from_a_second_start": {"space_group": "Cmcm", "cell": {"a": 3.731, "b": 14.042, "c": 10.437}, "sites": [["Mn", "4c", 0, 0.3929, 0.25], ["Zr", "4a", 0, 0, 0], ["Sn", "4c", 0, 0.7366, 0.25], ["Se", "4c", 0, 0.0223, 0.25], ["Se", "8f", 0, 0.3605, 0.01]]}}, "notes_on_the_results": {"notes": ["Through its 4 Se, Mn shares edges with 4 Zr and 2 Sn, and corners with 2 Mn (Mn–Se–Mn 99°). Through its 6 Se, Zr shares edges with 4 Mn, 2 Zr and 2 Sn, and corners with 2 Zr (Zr–Se–Zr 138°) and 4 Sn. Through its 4 Se, Sn shares edges with 2 Mn, 2 Zr and 2 Sn, and corners with 4 Zr.", "The strongest bonds, judged by their lengths, form layers, and the shortest contact between those is Sn–Se at 3.59 Å.", "Started from a learned potential's guess instead, DFT relaxes the crystal into another form, with space group Cmcm and 22.78 Å³ per atom, which is 13 meV per atom lower, and which the energy above the hull doesn't count. That form is antiferromagnetic, with moments of up to 3.77 μB within atomic spheres.", "Neighbours in that form: Mn has 4 Se (2 at 2.55 and 2 at 2.60 Å) and 2 Sn at 2.88 Å [MnSe₄, with angles of 91, 97 and 159°]. Zr has 6 Se (2 at 2.63 and 4 at 2.71 Å), 4 Mn at 3.54 Å and 2 Zr at 3.73 Å [ZrSe₆ octahedron]. Sn has 2 Mn at 2.88 Å and 2 Se at 3.04 Å [6 more Se at 3.54 to 3.58 Å]. Se1 has 2 Mn at 2.60 Å and 2 Zr at 2.63 Å. Se2 has 1 Mn at 2.55 Å, 2 Zr at 2.71 Å and 1 Sn at 3.04 Å. The shortest Mn–Mn distance is 3.73 Å and Sn–Sn 3.73 Å.", "The other values and the later notes are of the crystal, and not of that form.", "The formation energy is relative to antiferromagnetic δ-Mn (lower in r²SCAN+rVV10 than its usual form), ω-Zr (lower in r²SCAN+rVV10 than its usual form), grey Sn and trigonal Se.", "Its electrons could fill whole bands, but these overlap the next by at least 0.81 eV."]}, "run_times": {"relaxation_and_ground_state": ["The learned potential PET-OMat, first guess at the structure, which DFT may not use (12 atoms): 21 s on 4 vCPUs (AMD EPYC).", "r²SCAN+rVV10 single point (12 atoms, 48 k-points, spin-polarised): 34 s on 4 vCPUs (Intel Xeon).", "r²SCAN+rVV10 single point, 22 runs (spin-polarised): from 12 s (24 atoms, 96 k-points, light settings) to 1.8 min (24 atoms, 180 k-points) on 16 vCPUs, summing to 14 min.", "r²SCAN+rVV10 relaxation, 9 runs (spin-polarised): from 11 s (12 atoms, 81 k-points, 6 steps) to 7.0 min (24 atoms, 72 k-points, 13 steps) on 16 vCPUs, summing to 14 min.", "r²SCAN+rVV10 single point (12 atoms, 48 k-points, spin-polarised): 2.0 min on 4 vCPUs (Intel Xeon).", "r²SCAN+rVV10 single point (12 atoms, 180 k-points, spin-polarised, light settings): 50 s on 16 vCPUs (Intel Xeon).", "r²SCAN+rVV10 single point with band energies (24 atoms, 216 k-points, bands at 114 k-points, spin-polarised): 2.2 min on 16 vCPUs (Intel Xeon).", "r²SCAN+rVV10 single point with density of states (24 atoms, 48 k-points, 384-point k-mesh for the density of states, spin-polarised): 98 s on 16 vCPUs (AMD EPYC).", "r²SCAN+rVV10+SOC single point with density of states (24 atoms, 48 k-points, 384-point k-mesh for the density of states): 2.3 min on 16 vCPUs (AMD EPYC).", "Together these used 9.6 vCPU-hours."]}}